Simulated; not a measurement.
{"formula": "Au3Sb", "space_group": "Pmmn", "property": "Mössbauer parameters", "of": {"nucleus": "197Au"}, "method": {"name": "r²SCAN", "program": "dft", "known_error": "Those of linear gold(I) were 11 to 38% too small, and those of square-planar gold(III) up to 1.9 mm/s off, most of all where the measured one is near zero."}, "notes": ["Spin–orbit coupling is left out, which can move the gradients at and beside Au and Sb. In our tests it moved some heavy elements' by next to nothing, and Bi's in Bi₂Se₃ by over half."], "caution": "Some of these results are doubtful; see the notes after them.", "values": {"sites": {"Au1": {"isomer_shift_mm_per_s": null, "quadrupole_splitting_mm_per_s": -0.44, "Vzz_1e21_V_per_m2": -3.85, "asymmetry": 0.72, "Vzz_axis": "along b (towards a neighbouring Sb)"}, "Au2": {"isomer_shift_mm_per_s": null, "quadrupole_splitting_mm_per_s": -0.97, "Vzz_1e21_V_per_m2": -9.18, "asymmetry": 0.01, "Vzz_axis": "towards a neighbouring Au"}}}, "structure": {"origin_choice": 2, "cell": {"a": 3.82, "b": 5.659, "c": 7.6}, "sites": [["Au", "2a", 0.25, 0.25, 0.1548], ["Au", "4e", 0.25, 0.0018, 0.6317], ["Sb", "2b", 0.25, 0.75, 0.1244]], "relaxed_in": "r²SCAN", "starting_structure": "a calculated one from the Alexandria database"}, "ground_state": {"method": "r²SCAN", "program": "dft", "energy_above_hull_meV_per_atom": 88, "magnetic_order": "none"}, "notes_on_the_results": {"notes": ["The parameters are for atoms at rest. Velocities are for the γ ray of 77.3 keV. The splitting has the sign of eQVzz, for the ground level's tabulated quadrupole moment Q of +547 mb (Stone, IAEA, INDC(NDS)-0833, 2021). A site's number counts its element's sites in the structure's order.", "At Au1 the isomer shift comes out as +1.92 mm/s.", "At Au1, a coarser mesh of k-points changes the quadrupole splitting by 0.03 mm/s.", "At Au2 the isomer shift comes out as +1.23 mm/s.", "By Löwdin's projections in the DFT code, Au1's d orbitals hold 9.67 electrons, and dxy + dx²−y² − (dxz + dyz)/2 − dz² is +0.02, with z along the axis of Vzz; Au2's d orbitals hold 9.74 electrons, and dxy + dx²−y² − (dxz + dyz)/2 − dz² is −0.01, with z along the axis of Vzz. These counts move charge from anions to cations, so they compare only between sites with like neighbours, and to about 0.03 electron. A positive imbalance makes Vzz more positive, but uneven p orbitals, which aren't counted, often outweigh it.", "The isomer shift is against a source in Pt, from the density at the nucleus by a straight line that is fitted to the measured shifts of 12 sites. It misses those by nearly a fifth of their range, so the shift isn't given as a value.", "The remaining notes are on the crystal's structure and ground state.", "The crystal's relaxation moved far from the starting structure.", "Another structure of this formula, one from Alexandria in space group Pnma, lies 18 meV per atom below the crystal."]}, "run_times": {"this_property": ["r²SCAN single point with electric field gradients (8 atoms, 2,400 k-points): 3.3 min on 4 vCPUs (Intel Xeon).", "r²SCAN single point with electric field gradients on a coarser k-mesh as a check (8 atoms, 1,170 k-points): 50 s on 4 vCPUs (Intel Xeon).", "r²SCAN single point (8 atoms, 550 k-points): 70 s on 4 vCPUs (Intel Xeon).", "Together these used 21 vCPU-minutes."]}}